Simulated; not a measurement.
{"material": "Ta on Ge(110)", "family": "semiconductors under one contact", "design": {"semiconductor": "Ge", "face": "(110)", "contact": "Ta"}, "name": "Ta on Ge(110)", "semiconductor": "Ge", "semiconductor_face": "(110)", "contact": "Ta", "contact_structure": "bcc", "contact_space_group": "Im-3m", "spin": "none, so any magnetic order is left out", "terminating_element": null, "segregated_element": null, "method": "Periodic cells of alternating semiconductor and contact, each with two interfaces and its own orientation of the contact, which takes the strain. The learned potential PET-MAD chose each cell's endings and arrangement. Our DFT code then relaxed all but the semiconductor's middle in r²SCAN (PAW, 480 eV). A barrier joins r²SCAN's Fermi level to the bulk's HSE06 band edges through the electrostatic potential in that middle, with spin–orbit coupling in the valence edge. It and the interface energy are means of the cell's two interfaces. The interface energy is against the bulk semiconductor and the strained contact, whose strain energy is the learned potential's, at the chemical potentials given, and against the pure element for any added atoms. A relaxation has settled once its forces are under 0.12 eV/Å and the next step promises under 0.03 eV, or once they are under 0.35 eV/Å and two steps have gained under 0.03 eV.", "check_against_measurements": {"summary": "The calculated electron barriers were compared with 84 published values, for cleanly laid metals and a few silicides on 16 semiconductors, and their difference between two semiconductors under one contact was 0.42 eV off (root mean square), or 0.38 eV without two partly finished cases. Diamond, SiC, GaN and ZnO were then set aside, as their barriers had been 0.6 to 1.2 eV off in separate checks of changing the contact, and on the other eleven it was 0.30 eV off, against 0.58 eV for predicting none, with barriers that were 0.16 eV too low on average, and nearly 0.4 eV on ZnS, ZnTe and CdTe. The difference between two contacts on one III–V crystal was worse than predicting none, and so was that between two nitrides or other such compounds on Si or Ge. On Ge, counting a later comparison, six of the seven contacts that were calculated under 0.35 eV measure 0.49 to 0.60. The ordered alloys, InAs, GaSb, AlSb, AlP, BP, BAs, BeTe, CdSe, the polar faces of CdS, compound contacts on any of these but Si and Ge, hole barriers, interface energies and the effect of changing the face are unchecked.", "properties": {"electron barrier": {"bar": "missed, with an error in a change of 0.42 eV, against a bar of 0.40 and 1.50 for predicting no change, once two partly finished cases are counted", "least_change_taken_as_resolved": "0.45 eV"}}, "failed": {"a barrier's change between two contacts on one III–V crystal": "an error in a change of 0.22 eV, against a bar of 0.40 and 0.17 for predicting no change", "a barrier's change between two nitrides or other such compounds on Si or Ge": "an error in a change of 0.36 eV, against a bar of 0.40 and 0.26 for predicting no change"}}, "known_limit": "In the comparison with measurements, six of the seven contacts on Ge whose electron barriers were calculated under 0.35 eV measure 0.49 to 0.60 eV. So a low calculated electron barrier on Ge, or a high one for holes, is probably not a real contact's.", "notes": ["every interface is clean and at 0 K; the search lets the outer 3 to 4 Å of each crystal mix, which for a reactive metal can take up most or all of the contact, as that may be only 11 Å thick", "the search is short and can miss the lowest arrangement, and the barriers have no image lowering or band bending", "VASP supplied the band edges' small steps from the k-mesh to the true extrema, and the spin–orbit shift", "the k-mesh is shifted to leave out the zone's centre, so states at a band's very edge aren't sampled; a negative barrier means that the Fermi level lies in the band, and its size is rough"], "caution": "Some of these results are doubtful; see the notes after them.", "electron_barrier_eV": 0.69, "hole_barrier_eV": -0.04, "hse06_band_gap_eV": 0.65, "interface_energy_J_per_m2": 0.95, "values_are": "means over the cells", "cells_without_a_result": 0, "barrier_standard_error_eV": 0.1, "barrier_standard_error_is": "from the 0.14 eV by which such a contact's cells usually scatter", "chemical_potentials_against_the_elements_eV": {"Ge": 0.0, "Ta": 0.0}, "cells": [{"contact_face": "(100)", "contact_strains_percent": [5.2, -0.9], "area_angstrom2": 68.3, "formula": "Ge72Ta50", "electron_barrier_eV": 0.72, "hole_barrier_eV": -0.06, "interface_energy_J_per_m2": 0.83, "k_mesh": [4, 4, 1], "largest_force_eV_per_angstrom": 0.108, "relaxation_settled": true, "thickest_mixed_layer_angstrom": 2.2, "contact_atoms": 50, "contact_atoms_over_3.6_angstrom_from_the_semiconductors": 24, "structure_from_the_learned_potential": {"lattice_angstrom": [[4.013, 5.676, 0.0], [-8.027, 5.676, 0.0], [-0.189, 3.943, 36.167]], "species": ["Ta", "Ta", "Ta", "Ta", "Ta", "Ta", "Ta", "Ta", "Ta", "Ta", "Ta", "Ta", "Ta", "Ta", "Ta", "Ta", "Ta", "Ta", "Ge", "Ge", "Ge", "Ge", "Ge", "Ge", "Ge", "Ge", "Ge", "Ta", "Ge", "Ge", "Ge", "Ge", "Ge", "Ge", "Ge", "Ge", "Ge", "Ge", "Ge", "Ge", "Ge", "Ge", "Ge", "Ge", "Ge", "Ge", "Ge", "Ge", "Ge", "Ge", "Ge", "Ge", "Ge", "Ge", "Ge", "Ge", "Ge", "Ge", "Ge", "Ge", "Ge", "Ge", "Ge", "Ge", "Ge", "Ge", "Ge", "Ge", "Ge", "Ge", "Ge", "Ge", "Ge", "Ge", "Ge", "Ge", "Ge", "Ge", "Ge", "Ge", "Ge", "Ge", "Ge", "Ta", "Ge", "Ge", "Ge", "Ge", "Ge", "Ge", "Ge", "Ge", "Ta", "Ta", "Ta", "Ta", "Ta", "Ta", "Ta", "Ta", "Ta", "Ta", "Ta", "Ta", "Ta", "Ta", "Ta", "Ta", "Ta", "Ta", "Ta", "Ta", "Ta", "Ta", "Ta", "Ta", "Ta", "Ta", "Ta", "Ta", "Ta", "Ta"], "cartesian_positions_angstrom": [[-3.81, 5.339, -15.652], [-1.807, 8.176, -15.638], [-1.136, 3.449, -15.627], [0.872, 6.278, -15.62], [-4.498, 10.08, -15.628], [-6.501, 7.246, -15.634], [-3.48, 2.954, -14.051], [-6.18, 4.876, -14.063], [-1.448, 5.815, -14.033], [-4.16, 7.732, -14.054], [-0.811, 1.072, -14.012], [1.213, 3.939, -13.986], [-3.816, 5.366, -12.513], [-1.161, 3.451, -12.379], [-1.865, 8.205, -12.471], [-6.473, 7.242, -12.43], [0.905, 6.258, -12.294], [-4.483, 10.068, -12.306], [-3.568, 2.992, -11.32], [-6.051, 4.94, -11.265], [-1.49, 5.812, -11.264], [-0.716, 1.148, -11.224], [-4.182, 7.627, -11.225], [1.162, 3.845, -11.163], [0.046, 6.876, -9.532], [-2.268, 4.084, -9.539], [-3.457, 9.442, -9.584], [2.275, 5.326, -9.379], [-1.207, 2.136, -8.281], [-4.029, 5.65, -8.661], [0.41, 4.145, -7.95], [-2.252, 7.508, -8.469], [-5.032, 9.266, -7.418], [-2.007, 7.095, -6.02], [-6.02, 7.095, -6.02], [2.007, 7.095, -6.02], [-4.013, 5.676, -6.02], [-8.027, 5.676, -6.02], [0.0, 5.676, -6.02], [-4.013, 4.257, -4.013], [-4.013, 9.932, -4.013], [0.0, 4.257, -4.013], [-2.007, 8.514, -4.013], [-6.02, 8.514, -4.013], [-2.007, 2.838, -4.013], [-2.007, 7.095, -2.007], [-6.02, 7.095, -2.007], [2.007, 7.095, -2.007], [-4.013, 5.676, -2.007], [-8.027, 5.676, -2.007], [0.0, 5.676, -2.007], [-4.013, 4.257, 0.0], [-4.013, 9.932, 0.0], [0.0, 4.257, 0.0], [-2.007, 8.514, 0.0], [-6.02, 8.514, 0.0], [-2.007, 2.838, 0.0], [-2.007, 7.095, 2.007], [-6.02, 7.095, 2.007], [2.007, 7.095, 2.007], [-4.013, 5.676, 2.007], [-8.027, 5.676, 2.007], [0.0, 5.676, 2.007], [-4.013, 4.257, 4.013], [-4.013, 9.932, 4.013], [0.0, 4.257, 4.013], [-2.007, 8.514, 4.013], [-6.02, 8.514, 4.013], [-2.007, 2.838, 4.013], [-2.007, 7.095, 6.02], [-6.02, 7.095, 6.02], [2.007, 7.095, 6.02], [-4.013, 5.676, 6.02], [-8.027, 5.676, 6.02], [0.0, 5.676, 6.02], [-4.404, 9.27, 7.303], [-4.295, 4.487, 8.244], [-2.199, 2.802, 8.134], [-0.173, 4.491, 8.206], [-6.096, 7.159, 8.545], [-2.185, 8.244, 8.232], [2.031, 3.78, 9.4], [3.134, 6.804, 9.53], [-3.164, 10.583, 9.268], [-0.027, 6.689, 9.484], [-3.697, 6.593, 9.578], [-3.949, 9.234, 11.293], [-6.016, 6.385, 11.232], [-1.392, 7.426, 11.369], [-3.332, 4.496, 11.25], [-0.675, 2.746, 11.342], [1.312, 5.527, 11.324], [-1.648, 9.754, 12.445], [0.987, 7.889, 12.514], [3.67, 5.996, 12.357], [-3.694, 6.86, 12.375], [1.686, 3.136, 12.327], [-1.027, 5.043, 12.474], [-4.017, 9.284, 14.039], [-6.033, 6.444, 14.039], [-1.342, 7.389, 14.118], [-3.344, 4.548, 14.096], [-0.656, 2.654, 14.077], [1.349, 5.491, 14.066], [-1.687, 9.764, 15.666], [3.688, 5.966, 15.652], [-3.694, 6.92, 15.672], [1.683, 3.129, 15.649], [1.013, 7.852, 15.682], [-0.989, 5.022, 15.677], [-0.657, 2.66, 17.291], [-6.017, 6.447, 17.29], [-3.34, 4.553, 17.305], [1.35, 5.493, 17.296], [-4.013, 9.282, 17.29], [-1.336, 7.39, 17.301], [1.011, 7.867, 18.908], [3.685, 5.976, 18.899], [-1.663, 9.754, 18.906], [-0.997, 5.026, 18.91], [1.677, 3.136, 18.902], [-3.671, 6.916, 18.91]]}, "structure_relaxed_in_r2scan": {"lattice_angstrom": [[4.013, 5.676, 0.0], [-8.027, 5.676, 0.0], [-0.222, 3.984, 36.127]], "species": ["Ta", "Ta", "Ta", "Ta", "Ta", "Ta", "Ta", "Ta", "Ta", "Ta", "Ta", "Ta", "Ta", "Ta", "Ta", "Ta", "Ta", "Ta", "Ge", "Ge", "Ge", "Ge", "Ge", "Ge", "Ge", "Ge", "Ge", "Ta", "Ge", "Ge", "Ge", "Ge", "Ge", "Ge", "Ge", "Ge", "Ge", "Ge", "Ge", "Ge", "Ge", "Ge", "Ge", "Ge", "Ge", "Ge", "Ge", "Ge", "Ge", "Ge", "Ge", "Ge", "Ge", "Ge", "Ge", "Ge", "Ge", "Ge", "Ge", "Ge", "Ge", "Ge", "Ge", "Ge", "Ge", "Ge", "Ge", "Ge", "Ge", "Ge", "Ge", "Ge", "Ge", "Ge", "Ge", "Ge", "Ge", "Ge", "Ge", "Ge", "Ge", "Ge", "Ge", "Ta", "Ge", "Ge", "Ge", "Ge", "Ge", "Ge", "Ge", "Ge", "Ta", "Ta", "Ta", "Ta", "Ta", "Ta", "Ta", "Ta", "Ta", "Ta", "Ta", "Ta", "Ta", "Ta", "Ta", "Ta", "Ta", "Ta", "Ta", "Ta", "Ta", "Ta", "Ta", "Ta", "Ta", "Ta", "Ta", "Ta", "Ta", "Ta"], "cartesian_positions_angstrom": [[-3.78, 5.31, -15.672], [-1.777, 8.131, -15.633], [-1.115, 3.416, -15.622], [0.894, 6.259, -15.622], [-4.474, 10.061, -15.629], [-6.492, 7.216, -15.669], [-3.458, 2.93, -14.047], [-6.141, 4.855, -14.087], [-1.433, 5.784, -14.035], [-4.138, 7.697, -14.074], [-0.788, 1.061, -14.015], [1.228, 3.916, -13.991], [-3.797, 5.343, -12.471], [-1.132, 3.423, -12.393], [-1.836, 8.174, -12.523], [-6.456, 7.225, -12.434], [0.934, 6.239, -12.289], [-4.459, 10.065, -12.367], [-3.557, 2.956, -11.311], [-6.047, 4.913, -11.293], [-1.468, 5.789, -11.276], [-0.69, 1.122, -11.212], [-4.162, 7.636, -11.279], [1.205, 3.829, -11.16], [0.098, 6.791, -9.542], [-2.292, 4.086, -9.548], [-3.411, 9.401, -9.614], [2.341, 5.279, -9.342], [-1.213, 2.124, -8.296], [-3.936, 5.675, -8.585], [0.463, 4.085, -7.914], [-2.152, 7.529, -8.448], [-5.02, 9.152, -7.436], [-2.007, 7.095, -6.02], [-6.02, 7.095, -6.02], [2.007, 7.095, -6.02], [-4.013, 5.676, -6.02], [-8.027, 5.676, -6.02], [0.0, 5.676, -6.02], [-4.013, 4.257, -4.013], [-4.013, 9.932, -4.013], [0.0, 4.257, -4.013], [-2.007, 8.514, -4.013], [-6.02, 8.514, -4.013], [-2.007, 2.838, -4.013], [-2.007, 7.095, -2.007], [-6.02, 7.095, -2.007], [2.007, 7.095, -2.007], [-4.013, 5.676, -2.007], [-8.027, 5.676, -2.007], [0.0, 5.676, -2.007], [-4.013, 4.257, 0.0], [-4.013, 9.932, 0.0], [0.0, 4.257, 0.0], [-2.007, 8.514, 0.0], [-6.02, 8.514, 0.0], [-2.007, 2.838, 0.0], [-2.007, 7.095, 2.007], [-6.02, 7.095, 2.007], [2.007, 7.095, 2.007], [-4.013, 5.676, 2.007], [-8.027, 5.676, 2.007], [0.0, 5.676, 2.007], [-4.013, 4.257, 4.013], [-4.013, 9.932, 4.013], [0.0, 4.257, 4.013], [-2.007, 8.514, 4.013], [-6.02, 8.514, 4.013], [-2.007, 2.838, 4.013], [-2.007, 7.095, 6.02], [-6.02, 7.095, 6.02], [2.007, 7.095, 6.02], [-4.013, 5.676, 6.02], [-8.027, 5.676, 6.02], [0.0, 5.676, 6.02], [-4.428, 9.224, 7.265], [-4.201, 4.455, 8.22], [-2.158, 2.837, 8.048], [-0.181, 4.444, 8.159], [-6.053, 7.091, 8.541], [-2.164, 8.333, 8.191], [1.972, 3.721, 9.406], [2.909, 6.804, 9.613], [-3.315, 10.647, 9.234], [-0.129, 6.617, 9.44], [-3.62, 6.606, 9.593], [-3.98, 9.261, 11.268], [-6.1, 6.398, 11.213], [-1.391, 7.438, 11.397], [-3.349, 4.489, 11.302], [-0.721, 2.799, 11.359], [1.25, 5.519, 11.344], [-1.679, 9.78, 12.467], [0.964, 7.9, 12.621], [3.621, 6.004, 12.395], [-3.741, 6.886, 12.373], [1.656, 3.142, 12.326], [-1.058, 5.063, 12.542], [-4.046, 9.279, 14.021], [-6.061, 6.456, 14.023], [-1.375, 7.411, 14.142], [-3.381, 4.562, 14.143], [-0.68, 2.659, 14.101], [1.319, 5.495, 14.105], [-1.731, 9.776, 15.67], [3.673, 5.961, 15.651], [-3.724, 6.944, 15.681], [1.661, 3.137, 15.671], [0.986, 7.85, 15.707], [-0.998, 5.027, 15.723], [-0.677, 2.648, 17.312], [-6.028, 6.455, 17.265], [-3.359, 4.568, 17.296], [1.35, 5.499, 17.281], [-4.036, 9.286, 17.264], [-1.368, 7.394, 17.285], [0.993, 7.882, 18.879], [3.674, 5.984, 18.864], [-1.673, 9.752, 18.871], [-1.015, 5.032, 18.89], [1.663, 3.134, 18.883], [-3.679, 6.933, 18.889]]}}, {"contact_face": "(110)", "contact_strains_percent": [-0.9, -0.9], "area_angstrom2": 45.6, "formula": "Ge49Ta38", "electron_barrier_eV": 0.67, "hole_barrier_eV": -0.02, "interface_energy_J_per_m2": 1.06, "rough_electron_barriers_at_the_semiconductors_upper_and_lower_faces_from_the_field_in_its_middle_eV": [0.81, 0.54], "k_mesh": [6, 4, 1], "largest_force_eV_per_angstrom": 0.106, "relaxation_settled": true, "thickest_mixed_layer_angstrom": 4.4, "contact_atoms": 38, "contact_atoms_over_3.6_angstrom_from_the_semiconductors": 20, "structure_from_the_learned_potential": {"lattice_angstrom": [[0.0, 5.676, 0.0], [-8.027, 0.0, 0.0], [1.566, 0.578, 37.883]], "species": ["Ta", "Ta", "Ta", "Ta", "Ta", "Ta", "Ge", "Ta", "Ta", "Ta", "Ta", "Ta", "Ge", "Ge", "Ge", "Ta", "Ge", "Ge", "Ta", "Ge", "Ge", "Ge", "Ge", "Ge", "Ge", "Ge", "Ge", "Ge", "Ge", "Ge", "Ge", "Ge", "Ge", "Ge", "Ge", "Ge", "Ge", "Ge", "Ge", "Ge", "Ge", "Ge", "Ge", "Ge", "Ge", "Ge", "Ge", "Ge", "Ge", "Ge", "Ge", "Ge", "Ge", "Ge", "Ge", "Ge", "Ta", "Ge", "Ge", "Ge", "Ge", "Ge", "Ge", "Ta", "Ta", "Ta", "Ta", "Ta", "Ta", "Ta", "Ta", "Ta", "Ta", "Ta", "Ta", "Ta", "Ta", "Ta", "Ta", "Ta", "Ta", "Ta", "Ta", "Ta", "Ta", "Ta", "Ta"], "cartesian_positions_angstrom": [[-7.495, 3.234, -15.888], [-4.714, 1.242, -15.786], [-7.421, 0.352, -15.75], [-2.042, 5.036, -15.766], [-4.74, 4.113, -15.717], [-2.084, 2.196, -15.724], [-6.194, 2.323, -13.822], [-6.084, 5.142, -13.36], [-3.388, 0.213, -13.516], [-0.619, 4.047, -13.415], [-0.732, 1.238, -13.325], [-3.316, 3.054, -13.24], [-4.482, 1.392, -11.445], [-2.119, 5.114, -11.37], [-4.675, 4.243, -11.287], [-6.866, 2.549, -11.262], [-7.694, -0.174, -11.269], [-1.452, 2.661, -11.049], [-5.853, 0.173, -9.602], [-3.055, 0.649, -9.329], [-1.998, 2.875, -8.196], [0.166, 4.423, -8.198], [-6.101, 2.611, -8.259], [-4.111, 4.262, -8.04], [-6.02, 1.419, -6.02], [-2.007, 1.419, -6.02], [-4.013, 0.0, -6.02], [0.0, 0.0, -6.02], [-4.013, 4.257, -4.013], [0.0, 4.257, -4.013], [-2.007, 2.838, -4.013], [-6.02, 2.838, -4.013], [-2.007, 1.419, -2.007], [-6.02, 1.419, -2.007], [0.0, 0.0, -2.007], [-4.013, 0.0, -2.007], [0.0, 4.257, 0.0], [-4.013, 4.257, 0.0], [-6.02, 2.838, 0.0], [-2.007, 2.838, 0.0], [-6.02, 1.419, 2.007], [-2.007, 1.419, 2.007], [-4.013, 0.0, 2.007], [0.0, 0.0, 2.007], [-4.013, 4.257, 4.013], [0.0, 4.257, 4.013], [-2.007, 2.838, 4.013], [-6.02, 2.838, 4.013], [-2.007, 1.419, 6.02], [-6.02, 1.419, 6.02], [0.0, 0.0, 6.02], [-4.013, 0.0, 6.02], [-3.379, 4.487, 8.072], [-5.436, 2.945, 7.873], [-7.473, 4.345, 8.129], [-0.681, 2.272, 8.512], [-3.183, 1.655, 8.76], [-1.933, 5.821, 10.512], [-4.556, 5.551, 10.501], [-2.035, 3.283, 10.567], [-4.872, 2.578, 10.503], [-7.316, 4.833, 10.6], [-7.43, 1.798, 10.678], [-3.188, 1.78, 12.509], [-5.873, 3.766, 12.549], [-5.869, 0.927, 12.657], [-3.17, 4.638, 12.677], [-0.527, 2.898, 12.76], [-0.506, 5.756, 12.738], [-4.522, 2.8, 14.951], [-4.53, 5.642, 14.984], [-1.879, 0.944, 15.007], [-7.201, 1.869, 15.017], [-7.188, 4.704, 15.017], [-1.856, 3.777, 15.04], [-3.199, 1.862, 17.375], [-3.195, 4.698, 17.373], [-5.858, 3.749, 17.365], [-0.518, 2.82, 17.38], [-5.86, 0.916, 17.359], [-0.516, 5.661, 17.393], [-4.517, 2.807, 19.758], [-4.526, 5.648, 19.757], [-7.226, 4.715, 19.719], [-1.865, 3.744, 19.776], [-7.196, 1.872, 19.748], [-1.842, 0.902, 19.748]]}, "structure_relaxed_in_r2scan": {"lattice_angstrom": [[0.0, 5.676, 0.0], [-8.027, 0.0, 0.0], [1.514, 0.646, 38.006]], "species": ["Ta", "Ta", "Ta", "Ta", "Ta", "Ta", "Ge", "Ta", "Ta", "Ta", "Ta", "Ta", "Ge", "Ge", "Ge", "Ta", "Ge", "Ge", "Ta", "Ge", "Ge", "Ge", "Ge", "Ge", "Ge", "Ge", "Ge", "Ge", "Ge", "Ge", "Ge", "Ge", "Ge", "Ge", "Ge", "Ge", "Ge", "Ge", "Ge", "Ge", "Ge", "Ge", "Ge", "Ge", "Ge", "Ge", "Ge", "Ge", "Ge", "Ge", "Ge", "Ge", "Ge", "Ge", "Ge", "Ge", "Ta", "Ge", "Ge", "Ge", "Ge", "Ge", "Ge", "Ta", "Ta", "Ta", "Ta", "Ta", "Ta", "Ta", "Ta", "Ta", "Ta", "Ta", "Ta", "Ta", "Ta", "Ta", "Ta", "Ta", "Ta", "Ta", "Ta", "Ta", "Ta", "Ta", "Ta"], "cartesian_positions_angstrom": [[-7.215, 3.214, -15.961], [-4.428, 1.218, -15.858], [-7.142, 0.346, -15.845], [-1.782, 5.05, -15.812], [-4.475, 4.094, -15.789], [-1.811, 2.215, -15.796], [-5.899, 2.29, -13.867], [-5.803, 5.079, -13.459], [-3.123, 0.285, -13.473], [-0.378, 4.038, -13.478], [-0.386, 1.209, -13.462], [-3.122, 3.124, -13.369], [-4.395, 1.268, -11.406], [-1.852, 5.023, -11.347], [-4.453, 4.081, -11.287], [-6.722, 2.517, -11.285], [-7.418, -0.252, -11.322], [-1.359, 2.464, -11.288], [-5.703, -0.218, -9.494], [-2.893, 0.575, -9.344], [-1.89, 2.766, -8.156], [0.222, 4.336, -8.13], [-6.035, 2.486, -8.419], [-3.927, 4.142, -7.978], [-6.02, 1.419, -6.02], [-2.007, 1.419, -6.02], [-4.013, 0.0, -6.02], [0.0, 0.0, -6.02], [-4.013, 4.257, -4.013], [0.0, 4.257, -4.013], [-2.007, 2.838, -4.013], [-6.02, 2.838, -4.013], [-2.007, 1.419, -2.007], [-6.02, 1.419, -2.007], [0.0, 0.0, -2.007], [-4.013, 0.0, -2.007], [0.0, 4.257, 0.0], [-4.013, 4.257, 0.0], [-6.02, 2.838, 0.0], [-2.007, 2.838, 0.0], [-6.02, 1.419, 2.007], [-2.007, 1.419, 2.007], [-4.013, 0.0, 2.007], [0.0, 0.0, 2.007], [-4.013, 4.257, 4.013], [0.0, 4.257, 4.013], [-2.007, 2.838, 4.013], [-6.02, 2.838, 4.013], [-2.007, 1.419, 6.02], [-6.02, 1.419, 6.02], [0.0, 0.0, 6.02], [-4.013, 0.0, 6.02], [-2.813, 4.958, 8.306], [-4.895, 3.29, 7.42], [-6.997, 4.495, 8.042], [-0.179, 2.472, 8.547], [-2.745, 2.093, 8.638], [-1.592, 6.328, 10.609], [-4.2, 5.828, 10.474], [-1.682, 3.514, 10.633], [-4.417, 2.864, 10.527], [-6.817, 5.084, 10.503], [-6.996, 2.03, 10.669], [-2.963, 1.881, 12.671], [-5.635, 3.817, 12.626], [-5.6, 0.967, 12.679], [-2.966, 4.73, 12.677], [-0.279, 2.841, 12.78], [-0.241, 5.688, 12.713], [-4.285, 2.842, 15.008], [-4.294, 5.679, 15.021], [-1.623, 0.963, 15.045], [-6.953, 1.89, 15.057], [-6.964, 4.724, 15.045], [-1.626, 3.803, 15.061], [-2.961, 1.901, 17.419], [-2.959, 4.752, 17.431], [-5.625, 3.804, 17.414], [-0.289, 2.861, 17.435], [-5.627, 0.964, 17.421], [-0.281, 5.698, 17.444], [-4.286, 2.871, 19.786], [-4.301, 5.715, 19.815], [-7.006, 4.768, 19.785], [-1.634, 3.815, 19.852], [-6.966, 1.924, 19.828], [-1.613, 0.974, 19.809]]}}], "notes_on_the_results": {"notes": ["at hole barriers under 0.02 eV the Fermi level is inside r²SCAN's own valence band, whose holes may hold the barrier up", "in all of its cells the two crystals have mixed, so the interface isn't abrupt: the barrier there is that of the mixed layer found, and not of the contact's own crystal and face, and the interface energy includes the heat of that reaction, as far as this thin cell and short search let it go"]}, "run_times": ["structure search with the learned potential PET-MAD, 3 runs (87 to 123 atoms): 369 to 769 s each on 16 vCPUs (AMD EPYC, Intel Xeon).", "r²SCAN relaxation in our DFT code, 2 runs (87 to 122 atoms): 295 to 304 s each on 16 vCPUs (Intel Xeon).", "r²SCAN single point in our DFT code (122 atoms): 714 s on 16 vCPUs (AMD EPYC).", "r²SCAN single point in our DFT code (87 atoms): 213 s on 16 vCPUs (AMD EPYC)."]}